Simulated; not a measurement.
{"formula": "CaBi2FeO6", "space_group": "R3", "property": "effective masses", "method": {"name": "r²SCAN+U without spin–orbit coupling or phonons, as the bare bands' conductivity masses, averaged over each edge's carriers at 300 K", "program": "The DFT code and BoltzTraP2 26.3.1"}, "notes": ["A carrier's mass is the harmonic mean over directions.", "The distance to the next band is the least at one k-point, among the states within 0.1 eV of the edge.", "The masses are averaged over magnetic domains.", "Spin–orbit coupling on its heavy atoms can change the masses markedly.", "The moments are held in their order, which a real crystal may have lost at 300 K. Another order, even of nearly the same energy, can halve or double a heavy mass.", "These masses can depend strongly on the U, and with the same U two codes differed by a quarter in one of our tests. Real carriers in such a crystal may hop as small polarons, which are left out.", "The remaining notes are on the crystal's structure and ground state.", "In our tests on oxides, the gap in r²SCAN with a U missed measured ones by 0.5 eV on average, and was about as often too wide as too narrow.", "r²SCAN+U can choose the wrong magnetic order, or give one to a crystal that really has none."], "caution": "Some of these results are doubtful; see the notes after them.", "values": {"electron_mass_mₑ": 11, "electron_masses_by_direction_mₑ": {"in the ab plane": 8.7, "along c": 24}, "electron_density_of_states_mass_mₑ": 12, "effective_density_of_conduction_states_at_300_K_per_cm3": 1e+21, "distance_to_the_next_conduction_band_of_its_spin_eV": 1.75, "hole_mass_mₑ": 8.5, "hole_masses_by_direction_mₑ": {"in the ab plane": 8.1, "along c": 9.6}, "hole_density_of_states_mass_mₑ": 12, "effective_density_of_valence_states_at_300_K_per_cm3": 1e+21, "distance_to_the_next_valence_band_of_its_spin_eV": 0.19}, "structure": {"cell": {"a": 5.705, "c": 14.841}, "sites": [["Ca", "3a", 0, 0, 0], ["Bi", "3a", 0, 0, 0.2153], ["Bi", "3a", 0, 0, 0.7224], ["Fe", "3a", 0, 0, 0.5083], ["O", "9b", 0.0001, 0.7266, 0.6071], ["O", "9b", 0.0075, 0.4047, 0.7811]], "relaxed_in": "r²SCAN+U (U = 2.5 eV on Fe)", "starting_structure": "a calculated one from the Alexandria database"}, "ground_state": {"method": "r²SCAN+U", "program": "dft", "energy_above_hull_meV_per_atom": 86, "magnetic_order": "antiferromagnetic", "kind_of_order_is_decided_in_this_method": false}, "notes_on_the_results": {"notes": ["The gap of these bands, 0.41 eV, is well under HSE06's, 1.08, but HSE06 can overstate the gaps of such compounds, so either may be the nearer.", "The real crystal may be a metal, without these band edges.", "The magnetic cell is twice as large as the crystal's primitive cell. That folds the bands, so the next band can be the same one, brought from another wavevector.", "The remaining notes are on the crystal's structure and ground state.", "The magnetic order is undecided, since the states that were compared may fill their orbitals differently.", "In its magnetic order, a distortion strains the crystal by up to 0.4% and shifts atoms by up to 0.03 Å, which is averaged out in the structure that is given."], "on_the_method": {"known_error": "We have no test on magnets or on bands as narrow as its electrons' and holes', whose masses depend strongly on the functional and the U, and whose real carriers often hop as small polarons."}}, "run_times": {"this_property": ["r²SCAN+U single point with band energies, 6 runs (20 atoms, 168 k-points, spin-polarised): from 27 s (bands at 1 k-point) to 2.3 min (bands at 320 k-points) on 16 vCPUs (AMD EPYC), summing to 8.0 min.", "BoltzTraP2, band interpolation and Boltzmann transport (20 atoms, 6 bands, 418 irreducible k-points): 15 s on 4 vCPUs (AMD EPYC).", "Together these used 2.1 vCPU-hours."]}}